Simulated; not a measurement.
{"formula": "CaAgAu2Ga", "space_group": "I-4m2", "property": "plasma frequency and Fermi velocity", "method": {"name": "r²SCAN", "program": "The DFT code and BoltzTraP2 26.3.1", "known_error": "In our tests on 28 metals, its plasma frequencies missed the measured ones by 13% in the median and were mostly too high, most of all in the magnets Fe and FeSn, at 1.7 and 2.6 times the measured."}, "notes": ["BoltzTraP2 interpolated the bands from 180 irreducible k-points. The sums over the Fermi surface are at 300 K, without spin–orbit coupling. The plasma frequency is Drude's, unscreened. All electrons are taken to have one mean free path λ, which isn't calculated. Correlations that make electrons heavier are left out."], "values": {"plasma_frequency_eV": 5.61, "rms_fermi_velocity_1e5_m_per_s": 8.49, "resistivity_times_mean_free_path_1e-16_ohm_m2": 13.9, "lowest_plasma_frequency_eV": 5.57, "highest_plasma_frequency_eV": 5.67, "resistivity_times_mean_free_path_along_best_axis_1e-16_ohm_m2": 13.5, "resistivity_times_mean_free_path_along_worst_axis_1e-16_ohm_m2": 14.1}, "structure": {"cell": {"a": 4.031, "c": 12.863}, "sites": [["Ca", "2a", 0, 0, 0], ["Ag", "2c", 0, 0.5, 0.25], ["Au", "4e", 0, 0, 0.3948], ["Ga", "2d", 0, 0.5, 0.75]], "relaxed_in": "r²SCAN", "starting_structure": "a calculated one from the Alexandria database"}, "ground_state": {"method": "r²SCAN", "program": "dft", "energy_above_hull_meV_per_atom": 79, "magnetic_order": "none"}, "notes_on_the_results": {"notes": ["The plasma frequency is 5.57 eV in the ab plane and 5.67 along c, with a root mean square of 5.61. On their own k-mesh, these sums have 0.35 states per eV and atom at the Fermi level.", "The resistivity times λ is 14.1 × 10⁻¹⁶ Ω m² in the ab plane and 13.5 along c, with a harmonic mean of 13.9."]}, "run_times": {"this_property": ["r²SCAN single point with band energies, 3 runs (5 atoms, 400 k-points): from 12 s (bands at 87 k-points) to 33 s (bands at 320 k-points) on 4 vCPUs (Intel Xeon), summing to 64 s.", "BoltzTraP2, band interpolation and Boltzmann transport, 2 runs (5 atoms, 5 bands): 13 s (87 irreducible k-points) and 14 s (180 irreducible k-points) on 4 vCPUs (AMD EPYC).", "Together these used 6.1 vCPU-minutes."]}}